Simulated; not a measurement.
{"formula": "RbAgScBr5", "space_group": "C2/c", "property": "refractive index and optical absorption", "method": {"name": "r²SCAN+rVV10 by independent particles, moved to HSE06's gap, without excitons, local fields, phonons or spin–orbit coupling", "program": "dft", "known_error": "In our tests on 54 crystals with direct gaps over 1.2 eV, it missed the refractive index measured below the gap by 3% on average, while Abbe numbers were about a quarter too high, and absorption near the edge was often only half the measured."}, "notes": ["The onsets share the error of HSE06's gap. In our tests on 80 compounds of Cu or Ag, HSE06 missed the measured gap by 0.35 eV on average, and was usually too narrow.", "The remaining notes are on the crystal's structure and ground state.", "r²SCAN+rVV10 puts Cu's and Ag's filled d levels too high, so such a compound's gap is typically 1 to 2 eV too narrow, and can close."], "structure": {"cell": {"a": 8.671, "b": 12.372, "c": 9.955, "beta": 106.8}, "sites": [["Rb", "4e", 0, 0.3556, 0.25], ["Ag", "4e", 0, 0.6693, 0.25], ["Sc", "4a", 0, 0, 0], ["Br", "4e", 0, 0.0767, 0.25], ["Br", "8f", 0.1099, 0.1913, 0.5931], ["Br", "8f", 0.1985, 0.4344, 0.9674]], "relaxed_in": "r²SCAN+rVV10", "starting_structure": "a calculated one from the Alexandria database"}, "values": {"refractive_index_at_long_wavelengths": 1.9, "electronic_permittivity": 3.61, "refractive_index_at_589_nm": 1.97, "refractive_index_at_589_nm_by_polarisation": {"at 30° from a": 1.93, "at 47° from c": 1.98, "along b": 1.99}, "birefringence_at_long_wavelengths": 0.047, "birefringence_at_589_nm": 0.06, "abbe_number": 18, "onset_of_direct_absorption_at_1_per_μm_eV": 3.76, "onset_above_band_gap_eV": 0.26, "onset_of_direct_absorption_at_10_per_μm_eV": 3.99, "direct_absorption_at_589_nm_per_μm": 0, "efficiency_of_an_ideal_solar_cell_0.5_μm_thick_by_direct_absorption_percent": 0.6}, "ground_state": {"method": "r²SCAN+rVV10", "program": "dft", "energy_above_hull_meV_per_atom": 52, "magnetic_order": "none"}, "notes_on_the_results": {"notes": ["Every transition is moved up by 0.99 eV, which makes the least direct gap 3.50 eV, as in HSE06. That is also its band gap.", "The transition across r²SCAN+rVV10's least direct gap, at Γ, is weak: its Kane energy 2|p|²/m is 0.08 eV, as a mean over polarisations. The first transition at that point whose mean Kane energy is 1 eV or more lies 0.52 eV higher.", "Some polarisation reaches 1 per μm at 3.66 eV, and at 3.82 eV all of them do, a spread of 0.16 eV. The first polarisation lies at 9° from a and the last along c, 62° apart.", "Up to 11 eV, the mean ε₂, smoothed by 0.1 eV, has peaks of 2.8 at 4.3 eV, 2.9 at 5.2 eV and 3.6 at 9.5 eV."]}, "run_times": {"this_property": ["HSE06 single point with band energies (16 atoms, 18 k-points, bands at 4 k-points): 23 s on 16 vCPUs (Intel Xeon).", "r²SCAN+rVV10 single point with independent-particle optics (16 atoms, 45 k-points, 173 bands, k·p interpolation between the k-points): 42 s on 16 vCPUs (Intel Xeon).", "r²SCAN+rVV10 single point with independent-particle optics (16 atoms, 45 k-points, 1 k-point for the optics, 47 empty bands): 32 s on 16 vCPUs (Intel Xeon).", "Together these used 26 vCPU-minutes."]}}